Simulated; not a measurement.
{"formula": "MgAg6Sn", "space_group": "P4/mmm", "property": "optical response and colour of a metal", "method": {"name": "r²SCAN", "program": "dft", "known_error": "In our tests on 21 metals, its reflectance near 633 nm missed the measured one by 4 percentage points in the median, but by 19 to 28 in copper, TiN and AuAl₂, and in an earlier test by 38 in VN."}, "notes": ["The spectrum is that of independent particles, without local fields or spin–orbit coupling. The free electrons' damping isn't calculated, but taken as 0.1 eV. The transitions between bands are smeared by 0.1 eV, and their lifetimes, which would smooth peaks and dips, are left out.", "A reflectance is a flat surface's at normal incidence, and the colour is that of its mirror reflection in daylight. They and ε are means over polarisations. The film is free-standing and has that mean ε, and the sunlight is AM1.5G. The sphere is far smaller than the wavelength, and a value for a range is a mean over photon energy.", "r²SCAN puts the filled d bands of Ag too high, so any transitions from them begin too low, in a true metal by some tenths of an eV.", "The lowest plasmon is taken as the first energy at which ε₁ rises through zero with an ε₂ under 2, or under 5 if that zero is sharp. The strongest peak of energy loss can lie far higher. Over 8 eV ε₁ often grazes zero, so the plasmon can be many eV wide, and another zero could have counted. Its energy hasn't been tested against measurement.", "The remaining notes are on the crystal's structure and ground state.", "r²SCAN puts grey tin, the reference for Sn, about 0.1 eV per atom too far below white tin, the metal (against the real difference in Mehl et al., arXiv:2010.07168). So a metal's formation energy can be about 0.1 eV too high for each Sn atom, as our fit to measured intermetallics also finds, with a wide scatter. That changes its energy above the hull only where elemental Sn is a competing phase."], "values": {"unscreened_plasma_energy_of_free_electrons_eV": 7.19, "least_unscreened_plasma_energy_over_polarisations_eV": 7.04, "polarisation_of_plasmon_and_onset": "none, as they are those of the mean ε", "lowest_plasmon_eV": 8.49, "interband_onset_eV": null, "reflectance_percent": {"450 nm": 65, "550 nm": 77, "633 nm": 78, "650 nm": 79}, "permittivity_at_633_nm": {"ε1": -18, "ε2": 12}, "interband_ε2": {"0.5 eV": 69, "0.75 eV": 37, "1 eV": 26, "1.25 eV": 31, "1.5 eV": 23, "2 eV": 11, "3 eV": 6.5, "5 eV": 3.7}, "plasmonic_quality_−ε1/ε2_at_633_nm": 1.5, "colour_CIELAB": {"L*": 90, "a*": -1, "b*": 9, "C*": 9}, "sunlight_absorbed_by_an_opaque_piece_percent": 21, "daylight_through_a_10_nm_film_percent": 33, "width_of_hyperbolic_range_eV": 0.0, "absorption_of_a_small_sphere_in_water_um2_per_um3": {"400 to 700 nm": 20, "700 to 1350 nm": 2.5}, "mean_interband_ε2_from_800_to_2500_nm": 35}, "structure": {"cell": {"a": 5.86, "c": 4.218}, "sites": [["Mg", "1a", 0, 0, 0], ["Ag", "2f", 0, 0.5, 0], ["Ag", "4k", 0.2453, 0.2453, 0.5], ["Sn", "1c", 0.5, 0.5, 0]], "relaxed_in": "r²SCAN", "starting_structure": "a calculated one from the Alexandria database"}, "ground_state": {"method": "r²SCAN", "program": "dft", "energy_above_hull_meV_per_atom": 27, "magnetic_order": "none"}, "notes_on_the_results": {"notes": ["The free electrons' plasma energy is 7.19 eV (7.0 across c and 7.5 along c). With the transitions between bands, the lowest plasmon lies at 8.49 eV, where the mean ε₁ rises through zero and ε₂, with the free electrons' part, is 1.9.", "The mean ε₂ of the transitions between bands is already over 1 at 0.3 eV, the lowest energy that is looked at, so no onset is given. A clear window, in which it stays under 1 just above the plasmon, is looked for only where the plasmon lies under 5 eV.", "At 633 nm, depending on the polarisation, it reflects 81% across c and 72% along c, a contrast of 9 points.", "The absorption of a small sphere of it in water has no strong, clear peak between 0.5 and 5 eV, but rises to 115 μm² per μm³ by 5 eV. The sphere's plasmon needs ε₁ near −3.5 and a small ε₂."]}, "run_times": {"this_property": ["r²SCAN single point with independent-particle optics (8 atoms, 432 k-points, 114 bands, k·p interpolation between the k-points): 70 s on 4 vCPUs (AMD EPYC)."]}}